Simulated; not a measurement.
{"formula": "PdS", "space_group": "P4_2/m", "property": "refractive index and optical absorption", "method": {"name": "r²SCAN by independent particles, moved to HSE06's gap, without excitons, local fields, phonons or spin–orbit coupling", "program": "dft", "known_error": "In our tests on 54 crystals with direct gaps over 1.2 eV, it missed the refractive index measured below the gap by 3% on average, while Abbe numbers were about a quarter too high, and absorption near the edge was often only half the measured."}, "notes": ["The onsets share the error of HSE06's gap. In our tests on nine compounds of Pd, Pt or Ir without moments, none an oxide, fluoride or chloride, HSE06 missed the measured gap by 0.3 eV on average, either way."], "caution": "Some of these results are doubtful; see the notes after them.", "values": {"refractive_index_at_long_wavelengths": 3.89, "electronic_permittivity": 15.1, "refractive_index_at_589_nm": 4.88, "refractive_index_at_589_nm_by_polarisation": {"across c": 4.6, "along c": 5.39}, "birefringence_at_long_wavelengths": 0.231, "birefringence_at_589_nm": 0.793, "abbe_number": null, "onset_of_direct_absorption_at_1_per_μm_eV": 1.07, "onset_above_band_gap_eV": 0.22, "onset_of_direct_absorption_at_10_per_μm_eV": 1.75, "direct_absorption_at_589_nm_per_μm": 28, "efficiency_of_an_ideal_solar_cell_0.5_μm_thick_by_direct_absorption_percent": 22.8}, "structure": {"cell": {"a": 6.474, "c": 6.636}, "sites": [["Pd", "2c", 0, 0.5, 0], ["Pd", "2e", 0, 0, 0.25], ["Pd", "4j", 0.468, 0.2574, 0], ["S", "8k", 0.193, 0.308, 0.2287]], "relaxed_in": "r²SCAN", "starting_structure": "a measured one from the Crystallography Open Database"}, "measured": ["The measured optical gap is 1.6 eV, at an unstated temperature, taken here to be of the form with space group P4_2/m (quoted by Chen et al., arXiv:1802.02761, 2018).", "A measured optical gap includes the effect of vibrations, which usually narrow it, by as much as 1 eV in the widest gaps. The exciton's binding lowers it too, and only some calculations include that. It can lie above a calculated one where the gap is indirect or forbidden, or where it is read from a Tauc plot, which depends on the kind of transition that is assumed."], "ground_state": {"method": "r²SCAN", "program": "dft", "energy_above_hull_meV_per_atom": 0, "magnetic_order": "none"}, "notes_on_the_results": {"notes": ["Every transition is moved up by 0.77 eV, which makes the least direct gap 1.06 eV, as in HSE06. The band gap in HSE06 is 0.85 eV, and without phonons nothing is absorbed between the two.", "The transition across r²SCAN's least direct gap, at Γ, is weak: its Kane energy 2|p|²/m is 0.28 eV, as a mean over polarisations (0.00 across c and 0.84 along c). That is summed over the 4 transitions within about 0.03 eV of the lowest. The first transition at that point whose mean Kane energy is 1 eV or more lies 0.91 eV higher.", "Some polarisation reaches 1 per μm at 1.06 eV, and at 1.28 eV all of them do, a spread of 0.22 eV. By axis, it is first reached at 1.28 eV across c and 1.06 eV along c.", "Up to 8 eV, the mean ε₂, smoothed, has a peak of 21 at 2.5 eV.", "Light of 589 nm lies above the direct gap, so the index there is the real part of a complex one, which we haven't tested and which can change fast with the wavelength. The mean index doesn't rise from 656 nm to 486, where it is 4.99 and 4.32, so it has no Abbe number.", "Sunlight (AM1.5G) offers 52.3 mA/cm² above the band gap of 0.85 eV, of which a film 500 nm thick on a mirror, with no reflection at its front, absorbs 44.0. With only the radiative loss of a perfect absorber with that gap, a film's efficiency would be 22.8%. That is as uncertain as the absorption near the edge.", "The shift exceeds the gap that it corrects, so the strength of the absorption near the edge is uncertain.", "The remaining notes are on the crystal's structure and ground state.", "In r²SCAN, a gap as narrow as this crystal's is often half the real one, or less."]}, "run_times": {"this_property": ["HSE06 single point with band energies (16 atoms, 54 k-points, bands at 4 k-points): 1.7 min on 16 vCPUs (Intel Xeon).", "HSE06 single point (16 atoms, 54 k-points): 50 s on 16 vCPUs (AMD EPYC).", "r²SCAN single point with independent-particle optics, 2 runs (16 atoms, 128 k-points): 32 s (1 k-point for the optics, 60 empty bands) and 19 min (96 empty bands) on 4 vCPUs (Intel Xeon).", "Together these used 2.0 vCPU-hours."]}}